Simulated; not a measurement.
{"formula": "ZrAu8", "space_group": "I4/mmm", "property": "optical response and colour of a metal", "method": {"name": "r²SCAN", "program": "dft", "known_error": "In our tests on 21 metals, its reflectance near 633 nm missed the measured one by 4 percentage points in the median, but by 19 to 28 in copper, TiN and AuAl₂, and in an earlier test by 38 in VN."}, "notes": ["The spectrum is that of independent particles, without local fields or spin–orbit coupling. The free electrons' damping isn't calculated, but taken as 0.1 eV. The transitions between bands are smeared by 0.1 eV, and their lifetimes, which would smooth peaks and dips, are left out.", "A reflectance is a flat surface's at normal incidence, and the colour is that of its mirror reflection in daylight. They and ε are means over polarisations. The film is free-standing and has that mean ε, and the sunlight is AM1.5G. The sphere is far smaller than the wavelength, and a value for a range is a mean over photon energy. The dip is the lowest clear local minimum from 390 to 750 nm, and its place is only rough.", "r²SCAN puts the filled d bands of Au too high, so any transitions from them begin too low, in a true metal by some tenths of an eV.", "The lowest plasmon is taken as the first energy at which ε₁ rises through zero with an ε₂ under 2, or under 5 if that zero is sharp. The strongest peak of energy loss can lie far higher. Over 8 eV ε₁ often grazes zero, so the plasmon can be many eV wide, and another zero could have counted. Its energy hasn't been tested against measurement."], "values": {"unscreened_plasma_energy_of_free_electrons_eV": 4.45, "least_unscreened_plasma_energy_over_polarisations_eV": 4.19, "polarisation_of_plasmon_and_onset": "along c", "lowest_plasmon_eV": 10.7, "interband_onset_eV": null, "reflectance_percent": {"450 nm": 49, "550 nm": 39, "633 nm": 61, "650 nm": 65}, "permittivity_at_633_nm": {"ε1": -7.2, "ε2": 11}, "dip_in_reflectance": {"wavelength_nm": 530, "reflectance_percent": 38}, "interband_ε2": {"0.5 eV": 106, "0.75 eV": 62, "1 eV": 46, "1.25 eV": 28, "1.5 eV": 18, "2 eV": 9.8, "3 eV": 20, "5 eV": 7.3}, "plasmonic_quality_−ε1/ε2_at_633_nm": 0.67, "colour_CIELAB": {"L*": 72, "a*": 17, "b*": -4, "C*": 17}, "sunlight_absorbed_by_an_opaque_piece_percent": 37, "daylight_through_a_10_nm_film_percent": 40, "width_of_hyperbolic_range_eV": 0.0, "absorption_of_a_small_sphere_in_water_um2_per_um3": {"400 to 700 nm": 16, "700 to 1350 nm": 4.7}, "mean_interband_ε2_from_800_to_2500_nm": 48}, "structure": {"cell": {"a": 8.905, "c": 4.09}, "sites": [["Zr", "2a", 0, 0, 0], ["Au", "8h", 0.3362, 0.3362, 0], ["Au", "8i", 0.3309, 0, 0]], "relaxed_in": "r²SCAN", "starting_structure": "a calculated one from the Alexandria database"}, "ground_state": {"method": "r²SCAN", "program": "dft", "energy_above_hull_meV_per_atom": 75, "magnetic_order": "none"}, "notes_on_the_results": {"notes": ["The free electrons' plasma energy is 4.45 eV (4.2 across c and 4.9 along c). The plasmon is given for light polarised along c, where the crystal conducts best. That polarisation's ε₁ first rises through zero at 2.27 eV, but with an ε₂ of 9.5 that is too damped to count as a plasmon. The lowest zero that is sharp, or has little loss, is the plasmon at 10.70 eV.", "Up to 8 eV, the mean ε₂ of the transitions between bands has a local peak of 21 at 2.9 eV. For light polarised along c, the ε₂ of the transitions between bands is already over 1 at 0.3 eV, the lowest energy that is looked at, so no onset is given. A clear window, in which it stays under 1 just above the plasmon, is looked for only where the plasmon lies under 5 eV.", "At 633 nm, depending on the polarisation, it reflects 60% across c and 65% along c, a contrast of 6 points by the unrounded values.", "Between 0.5 and 5 eV, a small sphere of it in water absorbs with its most prominent peak at 2.12 eV, where its cross-section for each volume is 24 μm² per μm³ and ε is −3.1 + 8.0i for the polarisation that absorbs most. By 5 eV that cross-section has risen further, to 72. The sphere's plasmon needs ε₁ near −3.5 and a small ε₂.", "From 7.78 eV to 8 eV, the highest that is looked at, ε₁ is negative for one polarisation and positive for another, and that is the widest of several such stretches. But to count as hyperbolic it has to be larger in size than ε₂ in both, and no such range is 0.05 eV wide. Within that stretch it comes nearest at 7.99 eV, where ε is −0.21 + 4.2i across c and 0.26 + 4.0i along c."]}, "run_times": {"this_property": ["r²SCAN single point with independent-particle optics (9 atoms, 375 k-points, 137 bands, k·p interpolation between the k-points): 79 s on 4 vCPUs (AMD EPYC)."]}}